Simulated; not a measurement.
{"formula": "C9H19O5P", "space_group": "P-1", "property": "electric field gradients and quadrupole couplings", "method": {"name": "r²SCAN+rVV10", "program": "dft", "known_error": "In our tests on 74 crystals, 83 quadrupole couplings of various elements lay typically 10% from the measured ones, and within 25% four times in five, though small ones can be far off."}, "notes": ["The gradients are for atoms at rest. Vzz is the tensor's principal value of largest size. A coupling is the size of eQVzz/h, for the isotope's tabulated quadrupole moment Q (Stone, IAEA, INDC(NDS)-0833, 2021). A site's number counts its element's sites in the structure's order.", "Our tests had no ²H. Where water or a CH₃, NH₃ or NH₄ group turns, a measured coupling is an average, and can be far smaller.", "The remaining notes are on the crystal's structure and ground state.", "In a crystal of molecules, the gap in r²SCAN+rVV10 was typically 35 to 45% narrower than by G₀W₀ in our tests."], "caution": "Some of these results are doubtful; see the notes after them.", "values": {"sites": {"C1": {"Vzz_1e21_V_per_m2": 0.66, "asymmetry": 0.45}, "C2": {"Vzz_1e21_V_per_m2": -0.42, "asymmetry": 0.95}, "C3": {"Vzz_1e21_V_per_m2": 3.47, "asymmetry": 0.13}, "C4": {"Vzz_1e21_V_per_m2": -0.51, "asymmetry": 0.38}, "C5": {"Vzz_1e21_V_per_m2": 0.72, "asymmetry": 0.63}, "C6": {"Vzz_1e21_V_per_m2": -0.8, "asymmetry": 0.57}, "C7": {"Vzz_1e21_V_per_m2": 0.48, "asymmetry": 0.97}, "C8": {"Vzz_1e21_V_per_m2": 3.1, "asymmetry": 0.07}, "C9": {"Vzz_1e21_V_per_m2": -0.38, "asymmetry": 0.87}, "H1": {"Vzz_1e21_V_per_m2": 2.74, "asymmetry": 0.03, "isotope": "2H", "quadrupole_coupling_size_MHz": 0.19, "highest_NQR_line_MHz": 0.144}, "H2": {"Vzz_1e21_V_per_m2": 3.18, "asymmetry": 0.12, "isotope": "2H", "quadrupole_coupling_size_MHz": 0.22, "highest_NQR_line_MHz": 0.171}, "H3": {"Vzz_1e21_V_per_m2": 3.16, "asymmetry": 0.13, "isotope": "2H", "quadrupole_coupling_size_MHz": 0.218, "highest_NQR_line_MHz": 0.171}, "H4": {"Vzz_1e21_V_per_m2": 2.75, "asymmetry": 0.01, "isotope": "2H", "quadrupole_coupling_size_MHz": 0.19, "highest_NQR_line_MHz": 0.143}, "H5": {"Vzz_1e21_V_per_m2": 2.78, "asymmetry": 0.02, "isotope": "2H", "quadrupole_coupling_size_MHz": 0.192, "highest_NQR_line_MHz": 0.145}, "H6": {"Vzz_1e21_V_per_m2": 2.74, "asymmetry": 0.02, "isotope": "2H", "quadrupole_coupling_size_MHz": 0.189, "highest_NQR_line_MHz": 0.143}, "H7": {"Vzz_1e21_V_per_m2": 2.76, "asymmetry": 0.03, "isotope": "2H", "quadrupole_coupling_size_MHz": 0.191, "highest_NQR_line_MHz": 0.144}, "H8": {"Vzz_1e21_V_per_m2": 0.98, "asymmetry": 0.14, "isotope": "2H", "quadrupole_coupling_size_MHz": 0.068, "highest_NQR_line_MHz": 0.053}, "H9": {"Vzz_1e21_V_per_m2": 2.72, "asymmetry": 0.02, "isotope": "2H", "quadrupole_coupling_size_MHz": 0.188, "highest_NQR_line_MHz": 0.142}, "H10": {"Vzz_1e21_V_per_m2": 3.34, "asymmetry": 0.16, "isotope": "2H", "quadrupole_coupling_size_MHz": 0.231, "highest_NQR_line_MHz": 0.182}, "H11": {"Vzz_1e21_V_per_m2": 2.82, "asymmetry": 0.02, "isotope": "2H", "quadrupole_coupling_size_MHz": 0.195, "highest_NQR_line_MHz": 0.147}, "H12": {"Vzz_1e21_V_per_m2": 3.8, "asymmetry": 0.15, "isotope": "2H", "quadrupole_coupling_size_MHz": 0.262, "highest_NQR_line_MHz": 0.207}, "H13": {"Vzz_1e21_V_per_m2": 2.72, "asymmetry": 0.01, "isotope": "2H", "quadrupole_coupling_size_MHz": 0.188, "highest_NQR_line_MHz": 0.141}, "H14": {"Vzz_1e21_V_per_m2": 2.76, "asymmetry": 0.01, "isotope": "2H", "quadrupole_coupling_size_MHz": 0.191, "highest_NQR_line_MHz": 0.144}, "H15": {"Vzz_1e21_V_per_m2": 2.72, "asymmetry": 0.03, "isotope": "2H", "quadrupole_coupling_size_MHz": 0.188, "highest_NQR_line_MHz": 0.142}, "H16": {"Vzz_1e21_V_per_m2": 2.77, "asymmetry": 0.02, "isotope": "2H", "quadrupole_coupling_size_MHz": 0.191, "highest_NQR_line_MHz": 0.145}, "H17": {"Vzz_1e21_V_per_m2": 2.62, "asymmetry": 0.02, "isotope": "2H", "quadrupole_coupling_size_MHz": 0.181, "highest_NQR_line_MHz": 0.137}, "H18": {"Vzz_1e21_V_per_m2": 2.75, "asymmetry": 0.03, "isotope": "2H", "quadrupole_coupling_size_MHz": 0.19, "highest_NQR_line_MHz": 0.144}, "H19": {"Vzz_1e21_V_per_m2": 2.74, "asymmetry": 0.02, "isotope": "2H", "quadrupole_coupling_size_MHz": 0.19, "highest_NQR_line_MHz": 0.143}, "P": {"Vzz_1e21_V_per_m2": 3.84, "asymmetry": 0.1}, "O1": {"Vzz_1e21_V_per_m2": 7.99, "asymmetry": 0.13, "Vzz_axis": "towards a neighbouring P", "isotope": "17O", "quadrupole_coupling_size_MHz": 4.95, "highest_NQR_line_MHz": 1.48}, "O2": {"Vzz_1e21_V_per_m2": -12.4, "asymmetry": 0.75, "Vzz_axis": "at 82° to the line to its nearest atom, an H", "isotope": "17O", "quadrupole_coupling_size_MHz": 7.66, "highest_NQR_line_MHz": 2.11}, "O3": {"Vzz_1e21_V_per_m2": -17.2, "asymmetry": 0.87, "Vzz_axis": "at 89° to the line to its nearest atom, an H", "isotope": "17O", "quadrupole_coupling_size_MHz": 10.6, "highest_NQR_line_MHz": 2.87}, "O4": {"Vzz_1e21_V_per_m2": 9.87, "asymmetry": 0.74, "Vzz_axis": "at 40° to the line to its nearest atom, an H", "isotope": "17O", "quadrupole_coupling_size_MHz": 6.11, "highest_NQR_line_MHz": 1.69}, "O5": {"Vzz_1e21_V_per_m2": 16.7, "asymmetry": 0.97, "isotope": "17O", "quadrupole_coupling_size_MHz": 10.4, "highest_NQR_line_MHz": 2.75}}}, "structure": {"cell": {"a": 6.324, "b": 8.035, "c": 11.1, "alpha": 69.11, "beta": 76.87, "gamma": 82.61}, "sites": [["C", "2i", 0.0224, 0.4053, 0.3334], ["C", "2i", 0.0345, 0.222, 0.438], ["C", "2i", 0.2302, 0.4422, 0.2284], ["C", "2i", 0.2259, 0.2034, 0.5047], ["C", "2i", 0.4278, 0.9154, 0.2108], ["C", "2i", 0.4362, 0.4081, 0.2888], ["C", "2i", 0.4373, 0.232, 0.4032], ["C", "2i", 0.4588, 0.7362, 0.1911], ["C", "2i", 0.4566, 0.5762, 0.3195], ["H", "2i", -0.0068, 0.5081, 0.3794], ["H", "2i", 0.0419, 0.1926, 0.16], ["H", "2i", 0.0273, 0.993, 0.8396], ["H", "2i", 0.0509, 0.1191, 0.3927], ["H", "2i", 0.1181, 0.7994, 0.4897], ["H", "2i", 0.1127, 0.5804, 0.7166], ["H", "2i", 0.2023, 0.3004, 0.556], ["H", "2i", 0.2091, 0.7818, 0.9163], ["H", "2i", 0.2326, 0.0722, 0.5804], ["H", "2i", 0.2234, 0.2516, 0.874], ["H", "2i", 0.2778, 0.9246, 0.2804], ["H", "2i", 0.3632, 0.3419, 0.0856], ["H", "2i", 0.3195, 0.595, 0.395], ["H", "2i", 0.395, 0.4301, 0.6439], ["H", "2i", 0.4227, 0.0238, 0.1179], ["H", "2i", 0.4243, 0.7752, 0.5508], ["H", "2i", 0.425, 0.5971, 0.7897], ["H", "2i", 0.4356, 0.0668, 0.7504], ["H", "2i", 0.4659, 0.123, 0.3631], ["P", "2i", 0.2345, 0.6853, 0.1299], ["O", "2i", 0.0255, 0.7899, 0.1586], ["O", "2i", 0.0825, 0.8771, 0.8295], ["O", "2i", 0.2302, 0.3339, 0.1514], ["O", "2i", 0.3152, 0.702, 0.9832], ["O", "2i", 0.3496, 0.2729, 0.9034]], "relaxed_in": "r²SCAN+rVV10", "starting_structure": "a measured one from the Crystallography Open Database"}, "ground_state": {"method": "r²SCAN+rVV10", "program": "dft", "energy_above_hull_meV_per_atom": 111, "magnetic_order": "none"}, "notes_on_the_results": {"notes": ["By Löwdin's projections, O2's p orbital along the axis of Vzz holds 1.91 electrons, and the two across it 1.56 each on average; O3's p orbital along the axis of Vzz holds 1.93 electrons, and the two across it 1.49 each on average; O5's p orbital along the axis of Vzz holds 1.31 electrons, and the two across it 1.80 each on average. These counts move charge from anions to cations, so they compare only between sites with like neighbours, and to about 0.03 electron. In our tests such counts followed large changes of a gradient, but not always those of about 10%.", "Where the asymmetry is near 1, Vzz's sign and axis say little.", "The remaining notes are on the crystal's structure and ground state.", "Its volume ends 7% smaller than in the measured structure from which it began. The calculation leaves out thermal and zero-point expansion."]}, "run_times": {"this_property": ["r²SCAN+rVV10 single point with electric field gradients (68 atoms, 90 k-points): 22 s on 16 vCPUs (AMD EPYC).", "r²SCAN+rVV10 single point (68 atoms, 90 k-points): 45 s on 16 vCPUs (AMD EPYC).", "Together these used 18 vCPU-minutes."]}}